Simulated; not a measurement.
{"formula": "RbMgPuSe3", "space_group": "Cmcm", "property": "band gap", "method": {"name": "HSE06, without phonons or spin–orbit coupling", "program": "dft", "known_error": "We have no test on such magnets, and in our tests on four magnetic dioxides of actinides HSE06 missed the measured gap by 0.3 eV on average."}, "notes": ["Whether the gap is direct is judged in the zone of the magnetic cell, which is twice as large as the crystal's primitive cell and folds its bands.", "Spin–orbit coupling, which is left out, splits a partly filled f shell, and may change this gap markedly.", "The remaining notes are on the crystal's structure and ground state.", "A partly filled 5f shell has several states in r²SCAN, and a calculation can end in one that is up to 0.1 eV per atom above the lowest, with another gap and another ranking of the magnetic orders.", "r²SCAN puts the filled 5f levels of plutonium too high and the empty ones too low, so the real gap may be much wider than r²SCAN's.", "r²SCAN+rVV10 can choose the wrong magnetic order, or give one to a crystal that really has none."], "caution": "The crystal's structure or ground state is in some doubt; see the notes after the results.", "values": {"band_gap_eV": 2.73, "gap_type": "direct", "least_direct_gap_eV": 2.73, "band_gap_with_spin_orbit_eV": null}, "structure": {"cell": {"a": 4.345, "b": 14.863, "c": 11.292}, "sites": [["Rb", "4c", 0, 0.2567, 0.25], ["Mg", "4c", 0, 0.5357, 0.25], ["Pu", "4a", 0, 0, 0], ["Se", "4c", 0, 0.9387, 0.25], ["Se", "8f", 0, 0.3751, 0.5594]], "relaxed_in": "r²SCAN+rVV10", "starting_structure": "a calculated one from the Alexandria database"}, "ground_state": {"method": "r²SCAN+rVV10", "program": "dft", "energy_above_hull_meV_per_atom": 36, "band_gap_eV": 1.01, "band_gap_with_spin_orbit_eV": 0.72, "magnetic_order": "antiferromagnetic"}, "notes_on_the_results": {"notes": ["HSE06 with spin–orbit coupling isn't set up here for magnets. The change that the coupling makes in r²SCAN+rVV10 would leave a gap of 2.44 eV, but what it does to this partly filled shell there needn't hold in HSE06.", "The remaining notes are on the crystal's structure and ground state.", "The ground state's moments on plutonium are the spins alone, without the orbital moments that spin–orbit coupling brings. The real moments on plutonium, and their order, may be quite different, or they may vanish.", "The ground state's band edges weren't searched for again with spin–orbit coupling, so its gap with that may be too wide."]}, "run_times": {"this_property": ["HSE06 single point with band energies, 2 runs (24 atoms, 12 k-points, bands at 4 k-points, spin-polarised): 18 to 61 min each on 32 vCPUs (Intel Xeon).", "PBEsol+U single point, 2 runs (24 atoms, 6 k-points, spin-polarised): 89 s to 2.8 min each on 4 vCPUs (Intel Xeon).", "PBEsol+U search for the lowest filling of the orbitals (24 atoms, 6 k-points, spin-polarised, light settings): 7.0 min on 4 vCPUs (Intel Xeon).", "Together these used 43 vCPU-hours."]}}